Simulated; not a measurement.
{"formula": "LaRh2Sn4", "space_group": "Pnma", "property": "relaxed structure and formation energy", "method": {"name": "r²SCAN", "program": "dft", "known_error": "On alloys and other crystals with few anions or none in our tests, it missed measured formation enthalpies by 0.05 eV per atom and volumes by 1.5% on average. Its competing phases and elements may have used one too. Put on one zero, their energies agreed within 0.13 meV per atom in nine of ten, but about one magnetic run in fifty ended in another state."}, "notes": ["A learned potential took the relaxation's first steps, and DFT finished it. No distortion of lower symmetry was looked for, except any that an order of spins or orbitals brings, so the crystal may be unstable against one.", "The values with spin–orbit coupling rest on a further run, with no atom moved. All the others leave it out.", "The hull is built from a list of measured and predicted phases of these elements, in the same method. Most of those were relaxed by a learned potential and then loosely by DFT, which in a few left the potential's cell as it was.", "In our tests the cohesive energies of 22 transition metals missed by 0.4 eV per atom on average, and a compound carries its elements' errors in proportion.", "The states at the Fermi level are averaged over about 0.1 eV.", "A label such as Rh1 counts that element's sites, in the structure's order.", "The formation energy is relative to double hcp La, fcc Rh and grey Sn.", "Our list of phases has no other structure of this formula, so none was compared.", "r²SCAN puts grey tin, the reference for Sn, about 0.1 eV per atom too far below white tin, the metal (against the real difference in Mehl et al., arXiv:2010.07168). So a metal's formation energy can be about 0.1 eV too high for each Sn atom, as our fit to measured intermetallics also finds, with a wide scatter. That changes its energy above the hull only where elemental Sn is a competing phase."], "structure": {"cell": {"a": 18.62, "b": 4.544, "c": 7.204}, "sites": [["La", "4c", 0.1413, 0.25, 0.0002], ["Rh", "4c", 0.2122, 0.25, 0.5149], ["Rh", "4c", 0.4663, 0.25, 0.7525], ["Sn", "4c", 0.0673, 0.25, 0.478], ["Sn", "4c", 0.3039, 0.25, 0.2199], ["Sn", "4c", 0.3183, 0.25, 0.804], ["Sn", "4c", 0.4691, 0.25, 0.3648]], "relaxed_in": "r²SCAN", "before_relaxation": {"source": "a calculated one from the Materials Project", "space_group": "Pnma", "cell": {"a": 18.723, "b": 4.593, "c": 7.217}, "sites": [["La", "4c", 0.1419, 0.25, 0.0016], ["Rh", "4c", 0.2135, 0.25, 0.5182], ["Rh", "4c", 0.4653, 0.25, 0.7494], ["Sn", "4c", 0.0683, 0.25, 0.4845], ["Sn", "4c", 0.3057, 0.25, 0.2208], ["Sn", "4c", 0.3179, 0.25, 0.8045], ["Sn", "4c", 0.4691, 0.25, 0.3617]]}}, "values": {"formation_energy_eV_per_atom": -0.679, "energy_above_hull_meV_per_atom": 0, "cohesive_energy_eV_per_atom": 4.66, "band_gap_eV": 0.0, "states_at_fermi_level_per_eV_per_atom": 0.31, "unenhanced_sommerfeld_coefficient_mJ_per_K2_per_mol_of_atoms": 0.74, "density_g_per_cm3": 8.93, "volume_Å3_per_atom": 21.77, "magnetic_order": "none", "formation_energy_with_spin_orbit_eV_per_atom": -0.676, "band_gap_with_spin_orbit_eV": 0.0, "states_at_fermi_level_with_spin_orbit_per_eV_per_atom": 0.31, "dimensions_of_bonding": 3, "is_polar": false, "nearest_neighbours_Å": {"Rh–Sn": 2.7, "La–Sn": 3.21}, "neighbours": {"La": "10 Sn at 3.21 to 3.71 Å and 4 Rh (2 at 3.53 and 2 at 3.55 Å) [1 more Sn at 4.01 Å]", "Rh1 and Rh2": "7 Sn at 2.70 to 2.87 Å and 2 La at 3.53 to 3.55 Å", "Sn1": "4 Rh (1 at 2.70, 1 at 2.71 and 2 at 2.86 Å), 9 Sn at 3.07 to 3.74 Å and 1 La at 3.71 Å [1 more La at 4.01 Å]", "Sn2 and Sn4": "3 Rh at 2.71 to 2.79 Å, 4 Sn at 3.01 to 3.27 Å and 3 La at 3.21 to 3.42 Å", "Sn3": "4 Rh (1 at 2.78, 2 at 2.79 and 1 at 2.87 Å), 5 Sn (1 at 3.01, 2 at 3.27 and 2 at 3.36 Å) and 3 La (2 at 3.24 and 1 at 3.59 Å)"}, "lowest_mixture_of_other_formulas": [{"formula": "La3Rh4Sn13", "space_group": "Pm-3n", "share_of_atoms": 0.369, "formation_energy_eV_per_atom": -0.616, "structure_is_from": "the Materials Project"}, {"formula": "LaRh4Sn6", "space_group": "I-42m", "share_of_atoms": 0.355, "formation_energy_eV_per_atom": -0.633, "structure_is_from": "OQMD"}, {"formula": "La2Rh3Sn5", "space_group": "Ibam", "share_of_atoms": 0.277, "formation_energy_eV_per_atom": -0.789, "structure_is_from": "the Materials Project"}], "energy_above_that_mixture_meV_per_atom": -10}, "notes_on_the_results": {"notes": ["The relaxed crystal is itself among the listed phases, one from the Materials Project, and the Materials Project or the COD lists a sample in its space group.", "No lower state came from starting with parallel spins."]}, "run_times": {"relaxation_and_ground_state": ["The learned potential PET-MAD, first guess at the structure, which DFT may not use (28 atoms): 9 s on 4 vCPUs (Intel Xeon).", "r²SCAN single point (28 atoms, 16 k-points, spin-polarised): 47 s on 4 vCPUs (AMD EPYC).", "r²SCAN single point, 4 runs (28 atoms): from 16 s (56 k-points, light settings) to 33 s (140 k-points) on 16 vCPUs (AMD EPYC), summing to 1.8 min.", "r²SCAN relaxation (28 atoms, 80 k-points, 6 steps): 50 s on 16 vCPUs (AMD EPYC).", "r²SCAN single point with band energies (28 atoms, 84 k-points, bands at 108 k-points): 64 s on 16 vCPUs (AMD EPYC).", "r²SCAN single point with density of states (28 atoms, 30 k-points, 240-point k-mesh for the density of states): 42 s on 16 vCPUs (AMD EPYC).", "r²SCAN+SOC single point with density of states (28 atoms, 30 k-points, 240-point k-mesh for the density of states): 1.8 min on 16 vCPUs (AMD EPYC).", "Together these used 1.7 vCPU-hours."]}}